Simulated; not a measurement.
{"material": "amorphous SiO₂/largely crystalline HfO₂ with an oxide layer of 75% Ta and 25% Ba", "family": "dipole layers between amorphous silica and largely crystalline hafnia", "design": {"dopant": "Ta", "codopant": "Ba", "share": 25}, "added_cations_1e14_per_cm2": {"Ba": 1.81, "Ta": 5.44}, "method": "Learned potentials made this structure. NEP89 quenched the two films, and PET-MAD relaxed them, and then, with every mass set to 25 u, melted the middle of the stack at 5000 K, held it at 3200 K for 4.5 ps, cooled it to 1400 K in 9 ps and then to 100 K, and relaxed it. r²SCAN at 500 eV (PAW, Γ point, dipole correction) then relaxed it for up to 12 steps, towards 0.12 eV/Å. Atoms tagged 0 stayed where the potentials put them, and those tagged 2 moved as one body. The undoped stacks' and crystalline oxides' values were calculated beforehand in the DFT code, with the same PAW files. A threshold shift is the vacuum step of a blank, which is the same stack with a layer of HfO₂, less this stack's.", "check_against_measurements": "This method missed its check: for six elements, differences between mean shifts were 0.32 V off, where 0.25 was allowed and predicting no change gives 0.44. That supports a large change's direction, and not its size. The other quantities are unchecked. No measured shift was compared for Ba.", "limits": "There is no silicon channel, gate metal or fixed charge, and the layer was put at the interface by hand. The potentials have no explicit long-range electrostatics. PET-MAD's energies favour large dipoles more than r²SCAN's do, so it probably exaggerates differences between layers. The slab's free faces can set its gap. The melt's height is fixed by an assumed volume for each oxide, which the added thickness mostly repeats.", "note": "This is one small glass. Its step scatters from glass to glass by 0.6 to 1.2 V, depending on the layer, so only the mean of many is a prediction. A state's shares are as the DFT code divides it among the atoms, and another division would give other shares.", "zero_of_the_shifts": "The blank only adds HfO₂ to HfO₂, which should shift nothing, yet its vacuum step lies 0.26 ± 0.05 V from that of the stack with no layer, for an unknown cause. So the zero of these shifts is unsure by about that much, and those from the blank were mostly more negative than the measured ones.", "threshold_shift_of_all_cells_V": {"mean": -0.51, "standard_error": 0.082, "cells": 127, "mean_from_the_stack_with_no_layer": -0.246}, "r2SCAN": {"vacuum_step_hafnia_less_silica_eV": -0.259, "slab_gap_eV": 3.627, "highest_filled_state_shares": {"O": 0.96, "Si": 0.0, "Hf": 0.04, "Ta": 0.0, "Ba": 0.0}, "lowest_empty_state_shares": {"O": 0.33, "Si": 0.01, "Hf": 0.02, "Ta": 0.64, "Ba": 0.0}, "threshold_shift_V": -1.018, "largest_force_left_eV_per_angstrom": 0.099, "dopants": {"Ba": {"effective_coordination_number": 6.27, "oxygen_bond_angstrom": 2.735, "share_of_its_oxygens_on_Si": 0.47, "share_of_its_oxygens_on_Hf": 0.4}, "Ta": {"effective_coordination_number": 5.15, "oxygen_bond_angstrom": 1.946, "share_of_its_oxygens_on_Si": 0.2, "share_of_its_oxygens_on_Hf": 0.6}}, "Si_O_Si_bridges": 43, "oxygens_on_one_Si": 10, "O_O_bonds": 0}, "structure_from_the_learned_potentials": {"cell_angstrom": [10.5, 10.5, 30.0], "elements": "O O O O O O Si O Si Si Si O O O O O Si Si Si O O O O O O Si Si Si O O O Si O O O O Si O O O O Si O O O O Si Si O O Si Si O O Si O O O O O Si Si Si Si O O O Si O O O Si O O Hf O O Hf Hf Hf O O O Hf O O O O Hf O O O Hf O O Hf O O O O Hf O Hf O O Hf O O O O O O Hf Hf Hf O Hf Hf O O O Hf Hf O Hf O O O Hf O Hf O O O O O O O O Hf Hf O O Hf O Ta Ta O Ta O O Ba O O O O O Ta O Ba O O O O O O Ta Ta O", "tags": "0100011001001011101011011001110111101000011011110111000011000001101010102222111211211221221221212221112212222111221111111222111212112121212222111111111111111111111111111", "positions_angstrom": [[2.609, 7.785, 8.39], [6.928, 6.319, 14.83], [5.663, 5.964, 8.606], [4.306, 8.141, 6.441], [8.296, 1.01, 6.278], [6.256, 7.379, 11.777], [9.146, 2.254, 11.311], [8.242, 5.737, 7.601], [5.286, 4.387, 8.54], [9.422, 6.406, 18.535], [10.488, 8.053, 6.555], [6.395, 3.799, 7.531], [3.224, 3.087, 11.633], [2.153, 3.563, 5.821], [5.453, 3.758, 9.989], [1.119, 9.726, 9.702], [2.594, 4.552, 11.505], [8.825, 5.439, 6.115], [1.293, 8.181, 9.208], [3.838, 4.085, 7.878], [4.611, 1.222, 10.276], [3.57, 5.841, 11.254], [0.274, 1.742, 6.111], [7.658, 2.4, 10.605], [5.444, 9.382, 13.091], [6.728, 1.001, 6.608], [0.624, 3.317, 6.355], [4.69, 0.027, 13.958], [7.854, 6.755, 9.896], [9.857, 0.777, 10.89], [6.477, 1.127, 8.236], [5.625, 0.285, 9.405], [1.822, 4.91, 12.887], [6.314, 9.835, 10.583], [5.697, 2.661, 12.281], [6.797, 8.0, 7.625], [0.794, 3.375, 9.472], [1.538, 8.068, 6.037], [9.853, 0.628, 8.306], [2.889, 5.972, 6.366], [6.051, 10.086, 6.184], [2.969, 7.336, 11.501], [1.382, 1.841, 9.519], [4.785, 4.361, 5.461], [3.85, 0.885, 12.853], [1.724, 4.494, 10.142], [4.329, 1.936, 11.731], [0.322, 0.622, 9.579], [9.567, 6.902, 5.817], [9.966, 3.343, 10.387], [5.527, 8.8, 11.595], [7.488, 6.407, 11.45], [9.976, 4.324, 5.786], [4.895, 9.647, 8.506], [7.15, 6.618, 8.418], [6.222, 2.207, 5.624], [5.761, 0.825, 14.863], [1.52, 7.474, 10.661], [7.487, 4.775, 5.352], [0.604, 3.731, 7.91], [3.409, 4.463, 6.344], [5.507, 8.925, 7.187], [6.265, 3.812, 5.91], [6.552, 3.438, 11.134], [4.029, 8.465, 11.026], [0.049, 7.833, 8.207], [9.067, 2.385, 12.862], [2.859, 7.511, 6.806], [7.132, 4.842, 11.668], [9.984, 9.557, 6.206], [8.653, 6.694, 12.555], [9.77, 0.587, 6.699], [8.744, 3.594, 22.634], [1.752, 8.845, 22.641], [6.995, 10.259, 23.119], [3.495, 1.199, 24.648], [4.13, 1.968, 17.057], [2.778, 7.028, 18.051], [2.66, 1.429, 18.276], [5.246, 2.346, 24.222], [3.61, 2.736, 19.533], [5.503, 10.364, 18.879], [3.5, 8.89, 24.599], [1.592, 9.492, 20.457], [5.693, 4.122, 16.388], [1.748, 6.123, 22.831], [6.998, 6.45, 24.643], [0.087, 4.382, 20.848], [6.996, 5.009, 23.118], [1.747, 3.595, 22.637], [6.554, 1.655, 17.474], [5.25, 3.592, 22.635], [3.496, 10.258, 23.122], [7.176, 5.018, 21.016], [8.746, 8.843, 22.637], [8.645, 3.763, 20.348], [10.498, 6.449, 24.645], [5.245, 0.872, 22.833], [6.997, 1.2, 24.644], [9.529, 7.034, 20.007], [0.397, 4.395, 17.12], [9.855, 2.719, 16.694], [8.746, 2.346, 24.219], [3.498, 3.641, 24.593], [2.332, 5.192, 18.584], [1.749, 7.594, 24.223], [1.747, 0.873, 22.833], [10.496, 1.201, 24.646], [3.498, 6.448, 24.644], [5.505, 5.039, 18.802], [9.175, 1.907, 19.266], [3.56, 5.119, 21.015], [10.497, 10.26, 23.122], [3.497, 5.009, 23.117], [8.542, 8.615, 20.603], [2.169, 7.664, 16.094], [5.356, 3.157, 18.284], [5.402, 5.964, 20.443], [7.033, 10.221, 20.965], [1.645, 8.032, 19.278], [3.474, 10.091, 20.968], [5.248, 7.595, 24.219], [1.747, 2.346, 24.221], [10.496, 8.891, 24.597], [5.208, 9.144, 20.412], [8.547, 9.674, 18.862], [6.779, 2.706, 19.823], [8.747, 0.87, 22.831], [2.052, 4.04, 20.191], [5.245, 8.843, 22.634], [5.114, 0.151, 16.761], [6.68, 7.664, 20.544], [5.248, 6.121, 22.829], [1.427, 1.116, 16.639], [6.994, 8.892, 24.594], [1.104, 0.478, 19.203], [6.997, 3.643, 24.595], [0.114, 9.508, 17.084], [10.494, 3.642, 24.592], [10.496, 5.01, 23.119], [8.747, 7.595, 24.222], [8.748, 6.122, 22.831], [10.253, 9.788, 21.083], [7.334, 0.889, 19.178], [1.686, 4.844, 15.705], [2.027, 6.125, 14.362], [5.35, 5.82, 15.748], [8.722, 0.511, 16.706], [1.785, 9.608, 16.068], [2.526, 7.583, 13.023], [1.136, 9.917, 14.435], [7.79, 2.562, 15.042], [8.355, 7.281, 17.675], [4.601, 6.914, 17.004], [3.228, 9.989, 17.606], [9.034, 4.8, 18.619], [4.256, 7.534, 19.626], [8.477, 9.051, 16.881], [1.159, 2.952, 18.487], [0.013, 9.02, 12.544], [0.279, 6.355, 17.668], [9.307, 5.072, 15.583], [0.258, 6.807, 14.149], [3.764, 9.946, 15.171], [3.991, 5.77, 14.5], [6.674, 9.289, 16.648], [10.24, 1.157, 17.698], [8.866, 6.506, 14.534], [8.867, 8.306, 15.134]]}, "structure_after_r2SCAN": {"cell_angstrom": [10.5, 10.5, 30.0], "elements": "O O O O O O Si O Si Si Si O O O O O Si Si Si O O O O O O Si Si Si O O O Si O O O O Si O O O O Si O O O O Si Si O O Si Si O O Si O O O O O Si Si Si Si O O O Si O O O Si O O Hf O O Hf Hf Hf O O O Hf O O O O Hf O O O Hf O O Hf O O O O Hf O Hf O O Hf O O O O O O Hf Hf Hf O Hf Hf O O O Hf Hf O Hf O O O Hf O Hf O O O O O O O O Hf Hf O O Hf O Ta Ta O Ta O O Ba O O O O O Ta O Ba O O O O O O Ta Ta O", "tags": "0100011001001011101011011001110111101000011011110111000011000001101010102222111211211221221221212221112212222111221111111222111212112121212222111111111111111111111111111", "positions_angstrom": [[2.609, 7.785, 8.39], [6.951, 6.297, 14.719], [5.663, 5.964, 8.606], [4.306, 8.141, 6.441], [8.296, 1.01, 6.278], [6.277, 7.412, 11.766], [9.13, 2.258, 11.298], [8.242, 5.737, 7.601], [5.286, 4.387, 8.54], [9.111, 6.286, 18.354], [10.488, 8.053, 6.555], [6.395, 3.799, 7.531], [3.224, 3.144, 11.574], [2.153, 3.563, 5.821], [5.454, 3.746, 9.974], [1.124, 9.742, 9.676], [2.579, 4.607, 11.477], [8.825, 5.439, 6.115], [1.294, 8.192, 9.205], [3.838, 4.085, 7.878], [4.596, 1.23, 10.234], [3.577, 5.877, 11.198], [0.274, 1.742, 6.111], [7.652, 2.4, 10.573], [5.421, 9.438, 13.038], [6.728, 1.001, 6.608], [0.624, 3.317, 6.355], [4.603, 0.07, 13.866], [7.858, 6.755, 9.882], [9.852, 0.787, 10.88], [6.477, 1.127, 8.236], [5.624, 0.29, 9.396], [1.816, 4.984, 12.842], [6.338, 9.853, 10.56], [5.675, 2.646, 12.247], [6.797, 8.0, 7.625], [0.789, 3.389, 9.476], [1.538, 8.068, 6.037], [9.853, 0.628, 8.306], [2.889, 5.972, 6.366], [6.051, 10.086, 6.184], [2.982, 7.369, 11.473], [1.384, 1.855, 9.521], [4.785, 4.361, 5.461], [3.754, 0.896, 12.749], [1.701, 4.534, 10.116], [4.293, 1.964, 11.676], [0.324, 0.638, 9.58], [9.567, 6.902, 5.817], [9.956, 3.344, 10.377], [5.53, 8.82, 11.562], [7.482, 6.406, 11.432], [9.976, 4.324, 5.786], [4.895, 9.647, 8.506], [7.15, 6.618, 8.418], [6.222, 2.207, 5.624], [5.634, 0.928, 14.75], [1.517, 7.494, 10.655], [7.487, 4.775, 5.352], [0.604, 3.731, 7.91], [3.409, 4.463, 6.344], [5.507, 8.925, 7.187], [6.265, 3.812, 5.91], [6.547, 3.429, 11.124], [4.046, 8.482, 10.969], [0.049, 7.833, 8.207], [9.011, 2.394, 12.843], [2.859, 7.511, 6.806], [7.104, 4.846, 11.649], [9.984, 9.557, 6.206], [8.69, 6.683, 12.482], [9.77, 0.587, 6.699], [8.577, 3.598, 22.508], [1.584, 8.849, 22.515], [6.827, 10.263, 22.994], [3.327, 1.203, 24.523], [3.997, 1.967, 17.048], [2.836, 7.034, 17.985], [2.655, 1.324, 18.359], [5.079, 2.35, 24.096], [3.516, 2.752, 19.512], [5.426, 10.393, 18.728], [3.333, 8.894, 24.474], [1.444, 9.347, 20.343], [5.638, 4.175, 16.334], [1.58, 6.127, 22.706], [6.83, 6.454, 24.518], [-0.073, 4.382, 20.689], [6.829, 5.013, 22.992], [1.58, 3.599, 22.511], [6.419, 1.711, 17.296], [5.082, 3.596, 22.51], [3.328, 10.262, 22.997], [6.975, 4.99, 20.898], [8.579, 8.847, 22.512], [8.471, 3.72, 20.249], [10.331, 6.453, 24.52], [5.078, 0.876, 22.708], [6.83, 1.204, 24.518], [9.272, 6.947, 19.81], [0.434, 4.372, 16.985], [9.893, 2.674, 16.573], [8.578, 2.35, 24.094], [3.33, 3.645, 24.468], [2.148, 5.209, 18.419], [1.581, 7.598, 24.098], [1.58, 0.877, 22.707], [10.329, 1.205, 24.521], [3.331, 6.452, 24.519], [5.176, 5.069, 18.724], [9.137, 1.869, 19.233], [3.356, 5.185, 20.902], [10.329, 10.264, 22.996], [3.33, 5.013, 22.992], [8.373, 8.529, 20.515], [2.127, 7.655, 16.031], [5.236, 3.173, 18.215], [5.236, 5.982, 20.378], [6.917, 10.22, 20.827], [1.493, 7.999, 19.014], [3.306, 10.11, 20.792], [5.08, 7.599, 24.094], [1.579, 2.35, 24.096], [10.328, 8.895, 24.472], [5.104, 9.216, 20.299], [8.326, 9.472, 18.769], [6.69, 2.652, 19.646], [8.579, 0.874, 22.706], [1.898, 4.062, 20.073], [5.078, 8.847, 22.509], [5.028, 0.189, 16.636], [6.494, 7.663, 20.457], [5.08, 6.125, 22.704], [1.466, 1.058, 16.643], [6.827, 8.896, 24.468], [1.012, 0.396, 19.14], [6.829, 3.647, 24.47], [-0.03, 9.587, 16.925], [10.326, 3.646, 24.467], [10.329, 5.014, 22.993], [8.58, 7.599, 24.097], [8.58, 6.126, 22.706], [10.117, 9.689, 20.944], [7.32, 0.857, 18.894], [1.72, 4.827, 15.6], [2.041, 6.199, 14.346], [5.372, 5.875, 15.672], [8.54, 0.559, 16.972], [1.735, 9.636, 16.005], [2.567, 7.638, 12.994], [1.123, 9.956, 14.36], [7.714, 2.631, 15.042], [8.118, 7.211, 17.433], [4.646, 7.02, 16.893], [3.2, 9.912, 17.521], [8.653, 4.722, 18.506], [4.109, 7.584, 19.562], [8.392, 9.032, 16.789], [1.113, 2.872, 18.426], [-0.049, 9.031, 12.526], [-0.029, 6.221, 17.506], [9.325, 4.989, 15.388], [0.269, 6.855, 14.107], [3.687, 9.964, 15.07], [3.997, 5.816, 14.449], [6.629, 9.377, 16.428], [10.245, 1.178, 17.672], [8.881, 6.495, 14.456], [8.854, 8.324, 15.031]]}, "run_times": ["melt and quench of 2 cells with the learned potential PET-MAD, 64 runs (169 atoms): 2,035 to 5,130 s each on 4 vCPUs (AMD EPYC, Intel Xeon).", "r²SCAN relaxation, 128 runs (169 atoms): 124 to 1,449 s each on 16 vCPUs (AMD EPYC, Intel Xeon).", "HSE06 single point, 4 runs (169 atoms): 440 to 736 s each on 16 vCPUs (AMD EPYC, Intel Xeon)."]}